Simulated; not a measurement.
{"formula": "MgPt4CuAl2", "space_group": "R-3m", "property": "relaxed structure and formation energy", "method": {"name": "r²SCAN", "program": "our DFT code", "known_error": "On alloys and other crystals with few anions or none in our tests, it missed measured formation enthalpies by 0.05 eV per atom and volumes by 1.5% on average. Its competing phases and elements may have used any of our builds. Put on one zero, their energies agreed within 0.13 meV per atom in nine of ten, but about one magnetic run in fifty ended in another state."}, "notes": ["A learned potential took the relaxation's first steps, and DFT finished it. No distortion of lower symmetry was looked for, except any that an order of spins or orbitals brings, so the crystal may be unstable against one.", "The values with spin–orbit coupling rest on a further run, with no atom moved. All the others leave it out. In our tests on six compounds, our DFT code and VASP differed by 0.01 eV per atom on average in the coupling's effect on the formation energy.", "The hull is built from a list of measured and predicted phases of these elements, in the same method. Most of those were relaxed by a learned potential and then loosely by DFT, which in a few left the potential's cell as it was.", "In our tests the cohesive energies of 22 transition metals missed by 0.4 eV per atom on average, and a compound carries its elements' errors in proportion.", "The states at the Fermi level are averaged over about 0.1 eV.", "A label such as Pt1 counts that element's sites, in the structure's order.", "The formation energy is relative to hcp Mg, fcc Pt, fcc Cu and fcc Al.", "Our list of phases has no other structure of this formula, so none was compared."], "caution": "Some of these results are doubtful; see the notes after them.", "structure": {"cell": {"a": 4.319, "c": 21.192}, "sites": [["Mg", "3a", 0, 0, 0], ["Pt", "6c", 0, 0, 0.1257], ["Pt", "6c", 0, 0, 0.3763], ["Cu", "3b", 0, 0, 0.5], ["Al", "6c", 0, 0, 0.2485]], "relaxed_in": "r²SCAN", "before_relaxation": {"source": "a calculated one from the Alexandria database", "space_group": "R-3m", "cell": {"a": 4.362, "c": 21.38}, "sites": [["Mg", "3a", 0, 0, 0], ["Pt", "6c", 0, 0, 0.1256], ["Pt", "6c", 0, 0, 0.3762], ["Cu", "3b", 0, 0, 0.5], ["Al", "6c", 0, 0, 0.2483]]}}, "values": {"formation_energy_eV_per_atom": -0.837, "energy_above_hull_meV_per_atom": 55, "cohesive_energy_eV_per_atom": 5.28, "band_gap_eV": 0.0, "states_at_fermi_level_per_eV_per_atom": 0.41, "unenhanced_sommerfeld_coefficient_mJ_per_K2_per_mol_of_atoms": 0.96, "density_g_per_cm3": 13.42, "volume_Å3_per_atom": 14.26, "magnetic_order": "none", "formation_energy_with_spin_orbit_eV_per_atom": -0.801, "band_gap_with_spin_orbit_eV": 0.0, "states_at_fermi_level_with_spin_orbit_per_eV_per_atom": 0.43, "dimensions_of_bonding": 3, "is_polar": false, "nearest_neighbours_Å": {"Pt–Al": 2.6, "Pt–Cu": 2.62, "Mg–Pt": 2.65}, "neighbours": {"Mg": "8 Pt (6 at 2.65 and 2 at 2.66 Å) and 6 Al at 3.07 Å", "Pt1": "4 Al (1 at 2.60 and 3 at 2.64 Å), 3 Cu at 2.64 Å, 1 Mg at 2.66 Å and 6 Pt (3 at 3.04 and 3 at 3.05 Å)", "Pt2": "1 Cu at 2.62 Å, 4 Al (3 at 2.65 and 1 at 2.71 Å), 3 Mg at 2.65 Å and 6 Pt (3 at 3.05 and 3 at 3.09 Å)", "Cu": "8 Pt (2 at 2.62 and 6 at 2.64 Å) and 6 Al at 3.04 Å", "Al": "8 Pt at 2.60 to 2.71 Å, 3 Cu at 3.04 Å and 3 Mg at 3.07 Å"}, "lowest_mixture_of_other_formulas": [{"formula": "Pt2CuAl", "space_group": "I4/mmm", "share_of_atoms": 0.5, "formation_energy_eV_per_atom": -0.758, "structure_is_from": "Alexandria"}, {"formula": "MgPt2Al", "space_group": "P4/mmm", "share_of_atoms": 0.5, "formation_energy_eV_per_atom": -1.027, "structure_is_from": "Alexandria"}], "energy_above_that_mixture_meV_per_atom": 55}, "notes_on_the_results": {"notes": ["In a separate calculation of its elastic constants at 0 K, a strain lowered the structure's energy, so it came out mechanically unstable. These values are for it undistorted.", "No lower state came from starting with parallel spins."]}, "run_times": {"relaxation_and_ground_state": ["The learned potential PET-MAD, first guess at the structure, which DFT may not use (8 atoms): 14 s on 4 vCPUs (AMD EPYC).", "Our DFT code, r²SCAN single point, 5 runs (8 atoms): from 7 s (108 k-points, spin-polarised) to 12 s (864 k-points) on 4 vCPUs (AMD EPYC), summing to 46 s.", "Our DFT code, r²SCAN relaxation, 2 runs (8 atoms): 8 s (392 k-points, 5 steps) and 9 s (864 k-points, 4 steps) on 16 vCPUs (AMD EPYC).", "Our DFT code, r²SCAN single point with band energies (8 atoms, 500 k-points, bands at 213 k-points): 6 s on 16 vCPUs (AMD EPYC).", "Our DFT code, r²SCAN single point with density of states (8 atoms, 196 k-points, 1,568-point k-mesh for the density of states): 12 s on 4 vCPUs (AMD EPYC).", "Our DFT code, r²SCAN+SOC single point with density of states (8 atoms, 196 k-points, 1,568-point k-mesh for the density of states): 16 s on 16 vCPUs (AMD EPYC).", "Together these used 15 vCPU-minutes."]}}